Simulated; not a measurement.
{"formula": "HfIr", "space_group": "Cmcm", "property": "plasma frequency and Fermi velocity", "method": {"name": "r²SCAN", "program": "The DFT code and BoltzTraP2 26.3.1", "known_error": "In our tests on 28 metals, its plasma frequencies missed the measured ones by 13% in the median and were mostly too high, most of all in the magnets Fe and FeSn, at 1.7 and 2.6 times the measured."}, "notes": ["BoltzTraP2 interpolated the bands from 654 irreducible k-points. The sums over the Fermi surface are at 300 K, without spin–orbit coupling. The plasma frequency is Drude's, unscreened. All electrons are taken to have one mean free path λ, which isn't calculated. Correlations that make electrons heavier are left out."], "caution": "The crystal's structure or ground state is in some doubt; see the notes after the results.", "structure": {"cell": {"a": 3.333, "b": 19.634, "c": 4.361}, "sites": [["Hf", "4c", 0, 0.0606, 0.25], ["Hf", "4c", 0, 0.8052, 0.25], ["Ir", "4c", 0, 0.4434, 0.25], ["Ir", "4c", 0, 0.6679, 0.25]], "relaxed_in": "r²SCAN", "starting_structure": "a calculated one from the Alexandria database"}, "values": {"plasma_frequency_eV": 4.02, "rms_fermi_velocity_1e5_m_per_s": 6.07, "resistivity_times_mean_free_path_1e-16_ohm_m2": 19.2, "lowest_plasma_frequency_eV": 1.94, "highest_plasma_frequency_eV": 5.74, "resistivity_times_mean_free_path_along_best_axis_1e-16_ohm_m2": 9.77, "resistivity_times_mean_free_path_along_worst_axis_1e-16_ohm_m2": 70.9}, "ground_state": {"method": "r²SCAN", "program": "dft", "energy_above_hull_meV_per_atom": 0, "magnetic_order": "none"}, "notes_on_the_results": {"notes": ["The plasma frequency is 5.74 eV along a, 3.41 along c and 1.94 along b, with a root mean square of 4.02. On their own k-mesh, these sums have 0.30 states per eV and atom at the Fermi level.", "The resistivity times λ is 9.77 × 10⁻¹⁶ Ω m² along a, 25.0 along c and 70.9 along b, with a harmonic mean of 19.2.", "The remaining notes are on the crystal's structure and ground state.", "Learned potentials relaxed some other structures of this formula and put them higher, and DFT didn't calculate them, so one may still be lower."]}, "run_times": {"this_property": ["r²SCAN single point with band energies (8 atoms, 384 k-points, bands at 108 k-points): 29 s on 4 vCPUs (AMD EPYC).", "r²SCAN single point with band energies, 4 runs (8 atoms, 384 k-points): from 13 s (bands at 265 k-points) to 28 s (bands at 320 k-points) on 16 vCPUs (AMD EPYC), summing to 80 s.", "BoltzTraP2, band interpolation and Boltzmann transport, 3 runs (8 atoms, 6 bands): from 3 s (265 irreducible k-points) to 6 s (654 irreducible k-points) on 4 vCPUs (AMD EPYC), summing to 13 s.", "Together these used 24 vCPU-minutes."]}}